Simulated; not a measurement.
{"series": "surface segregation, as the crystal changes (dopant: S; face: (110); cover: Cl)", "what_changes": "the crystal", "about": "These values are gathered from the members' own records, and the series may have further members that aren't given here. A pair of members is compared in the methods that have both. The methods disagree on it if two put it in opposite orders, each by more than any stated margin, and it's otherwise too close to tell if one is within that margin. Signs are counted likewise. A percentage is null where the mean size is within the margin. Agreement between methods doesn't show that they're right.", "quantities": [{"quantity": "the segregation energy from a deep layer to the lowest site in the second outermost layer of the atoms that it replaces, with any cover left in place, in eV", "methods_and_checks": ["Plane-wave PAW DFT on slabs in the DFT code, with no zero-point terms. The structures were relaxed with r²SCAN+rVV10, and any other method is a single point on those. This sort of step missed our check against measurements. Against 6 measured segregation enthalpies on Si(001) and Ge(001), r²SCAN+rVV10 was off by 0.29 eV on average (53% of their mean size), and too low in 4. On the same structures the error was 0.30 eV (53%) in HSE06-D3(BJ), 0.26 eV (47%) in rev-vdW-DF2, 0.28 eV (51%) in RPBE. Of 9 differences over 0.3 eV between those cases, r²SCAN+rVV10 had the right sign in 8, and was off by 0.39 eV (72%) on average. The references are all one laboratory's, from growth that may not have reached equilibrium, and no compound was checked. RPBE has no dispersion term, so can put a state that dispersion binds, as it does a large adsorbed molecule, far too high. The methods' agreement is therefore also counted without it. "], "members": [{"member": "Ge", "note": "Its own record lists a doubt.", "r²SCAN+rVV10": -1.03, "HSE06-D3(BJ)": -1.12, "rev-vdW-DF2": -1.23, "RPBE": -1.34}, {"member": "Si", "note": "Its own record lists a doubt.", "r²SCAN+rVV10": -0.12, "HSE06-D3(BJ)": -0.15, "rev-vdW-DF2": -0.23, "RPBE": -0.31}], "agreement": {"margin": 0.03, "all methods but RPBE": {"on_each_member's_sign": {"agree": 2, "disagree": 0}, "on_each_pair's_order": {"agree": 1, "disagree": 0}}, "all methods": {"on_each_member's_sign": {"agree": 2, "disagree": 0}, "on_each_pair's_order": {"agree": 1, "disagree": 0}}, "HSE06-D3(BJ) against r²SCAN+rVV10": {"on_each_member's_sign": {"agree": 2, "disagree": 0}, "on_each_pair's_order": {"agree": 1, "disagree": 0}, "mean_difference": -0.06, "mean_absolute_difference_as_percent_of_the_mean_size": 10.4, "mean_absolute_difference_in_changes_between_members_as_percent_of_their_mean_size": 6.6}, "rev-vdW-DF2 against r²SCAN+rVV10": {"on_each_member's_sign": {"agree": 2, "disagree": 0}, "on_each_pair's_order": {"agree": 1, "disagree": 0}, "mean_difference": -0.155, "mean_absolute_difference_as_percent_of_the_mean_size": 27.0, "mean_absolute_difference_in_changes_between_members_as_percent_of_their_mean_size": 9.9}, "RPBE against r²SCAN+rVV10": {"on_each_member's_sign": {"agree": 2, "disagree": 0}, "on_each_pair's_order": {"agree": 1, "disagree": 0}, "mean_difference": -0.25, "mean_absolute_difference_as_percent_of_the_mean_size": 43.5, "mean_absolute_difference_in_changes_between_members_as_percent_of_their_mean_size": 13.2}}}, {"quantity": "the segregation energy from a deep layer to a bare top site, whose covering atom goes to the gas as half a molecule, in eV", "methods_and_checks": ["Plane-wave PAW DFT on slabs in the DFT code, with no zero-point terms. The structures were relaxed with r²SCAN+rVV10, and any other method is a single point on those. This sort of step missed our check against measurements. Against 6 measured segregation enthalpies on Si(001) and Ge(001), r²SCAN+rVV10 was off by 0.29 eV on average (53% of their mean size), and too low in 4. On the same structures the error was 0.30 eV (53%) in HSE06-D3(BJ), 0.26 eV (47%) in rev-vdW-DF2, 0.28 eV (51%) in RPBE. Of 9 differences over 0.3 eV between those cases, r²SCAN+rVV10 had the right sign in 8, and was off by 0.39 eV (72%) on average. The references are all one laboratory's, from growth that may not have reached equilibrium, and no compound was checked. RPBE has no dispersion term, so can put a state that dispersion binds, as it does a large adsorbed molecule, far too high. The methods' agreement is therefore also counted without it. "], "members": [{"member": "Ge", "note": "Its own record lists a doubt.", "r²SCAN+rVV10": -0.3, "HSE06-D3(BJ)": -0.52, "rev-vdW-DF2": -0.19, "RPBE": -0.79}, {"member": "Si", "note": "Its own record lists a doubt. The program warned of one of its states in HSE06-D3(BJ).", "r²SCAN+rVV10": -0.28, "HSE06-D3(BJ)": -0.41, "rev-vdW-DF2": -0.22, "RPBE": -0.87}], "agreement": {"margin": 0.03, "all methods but RPBE": {"on_each_member's_sign": {"agree": 2, "disagree": 0}, "on_each_pair's_order": {"agree": 0, "disagree": 0, "too_close_to_tell": 1}}, "all methods": {"on_each_member's_sign": {"agree": 2, "disagree": 0}, "on_each_pair's_order": {"agree": 0, "disagree": 1}}, "HSE06-D3(BJ) against r²SCAN+rVV10": {"on_each_member's_sign": {"agree": 2, "disagree": 0}, "on_each_pair's_order": {"agree": 0, "disagree": 0, "too_close_to_tell": 1}, "mean_difference": -0.175, "mean_absolute_difference_as_percent_of_the_mean_size": 60.3, "mean_absolute_difference_in_changes_between_members_as_percent_of_their_mean_size": null}, "rev-vdW-DF2 against r²SCAN+rVV10": {"on_each_member's_sign": {"agree": 2, "disagree": 0}, "on_each_pair's_order": {"agree": 0, "disagree": 0, "too_close_to_tell": 1}, "mean_difference": 0.085, "mean_absolute_difference_as_percent_of_the_mean_size": 29.3, "mean_absolute_difference_in_changes_between_members_as_percent_of_their_mean_size": null}, "RPBE against r²SCAN+rVV10": {"on_each_member's_sign": {"agree": 2, "disagree": 0}, "on_each_pair's_order": {"agree": 0, "disagree": 0, "too_close_to_tell": 1}, "mean_difference": -0.54, "mean_absolute_difference_as_percent_of_the_mean_size": 186.2, "mean_absolute_difference_in_changes_between_members_as_percent_of_their_mean_size": null}}}]}